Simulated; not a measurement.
{"formula": "Ca2Zn5Ge", "space_group": "Cmcm", "property": "optical response and colour of a metal", "method": {"name": "r²SCAN", "program": "dft", "known_error": "In our tests on 21 metals, its reflectance near 633 nm missed the measured one by 4 percentage points in the median, but by 19 to 28 in copper, TiN and AuAl₂, and in an earlier test by 38 in VN."}, "notes": ["The spectrum is that of independent particles, without local fields or spin–orbit coupling. The free electrons' damping isn't calculated, but taken as 0.1 eV. The transitions between bands are smeared by 0.1 eV, and their lifetimes, which would smooth peaks and dips, are left out.", "A reflectance is a flat surface's at normal incidence, and the colour is that of its mirror reflection in daylight. They and ε are means over polarisations. The film is free-standing and has that mean ε, and the sunlight is AM1.5G. The sphere is far smaller than the wavelength, and a value for a range is a mean over photon energy.", "The lowest plasmon is taken as the first energy at which ε₁ rises through zero with an ε₂ under 2, or under 5 if that zero is sharp. The strongest peak of energy loss can lie far higher. Over 8 eV ε₁ often grazes zero, so the plasmon can be many eV wide, and another zero could have counted. Its energy hasn't been tested against measurement."], "structure": {"cell": {"a": 4.382, "b": 15.811, "c": 8.874}, "sites": [["Ca", "4a", 0, 0, 0], ["Ca", "4c", 0, 0.1978, 0.25], ["Zn", "4c", 0, 0.3997, 0.25], ["Zn", "8f", 0, 0.1863, 0.6093], ["Zn", "8f", 0, 0.3486, 0.5198], ["Ge", "4c", 0, 0.5575, 0.25]], "relaxed_in": "r²SCAN", "starting_structure": "a calculated one from the Alexandria database"}, "values": {"unscreened_plasma_energy_of_free_electrons_eV": 3.76, "least_unscreened_plasma_energy_over_polarisations_eV": 3.17, "polarisation_of_plasmon_and_onset": "along c", "lowest_plasmon_eV": 12.55, "interband_onset_eV": null, "reflectance_percent": {"450 nm": 55, "550 nm": 58, "633 nm": 57, "650 nm": 58}, "permittivity_at_633_nm": {"ε1": -3.1, "ε2": 17}, "interband_ε2": {"0.5 eV": 80, "0.75 eV": 58, "1 eV": 44, "1.25 eV": 27, "1.5 eV": 18, "2 eV": 16, "3 eV": 11, "5 eV": 5.4}, "plasmonic_quality_−ε1/ε2_at_633_nm": 0.19, "colour_CIELAB": {"L*": 80, "a*": -3, "b*": 2, "C*": 4}, "sunlight_absorbed_by_an_opaque_piece_percent": 36, "daylight_through_a_10_nm_film_percent": 25, "width_of_hyperbolic_range_eV": 0.0, "absorption_of_a_small_sphere_in_water_um2_per_um3": {"400 to 700 nm": 18, "700 to 1350 nm": 5.5}, "mean_interband_ε2_from_800_to_2500_nm": 43}, "ground_state": {"method": "r²SCAN", "program": "dft", "energy_above_hull_meV_per_atom": 38, "magnetic_order": "none"}, "notes_on_the_results": {"notes": ["The free electrons' plasma energy is 3.76 eV (3.8 along a, 3.2 along b and 4.2 along c). The plasmon is given for light polarised along c, where the crystal conducts best. That polarisation's ε₁ first rises through zero at 2.84 eV, but with an ε₂ of 8.3 that is too damped to count as a plasmon. The lowest zero that is sharp, or has little loss, is the plasmon at 12.55 eV.", "For light polarised along c, the ε₂ of the transitions between bands is already over 1 at 0.3 eV, the lowest energy that is looked at, so no onset is given. A clear window, in which it stays under 1 just above the plasmon, is looked for only where the plasmon lies under 5 eV.", "At 633 nm, by axis, ε is 2.5 + 22i along a, −1.5 + 16i along b and −10 + 12i along c. Depending on the polarisation, it reflects 53% along a, 51% along b and 67% along c, a contrast of 15 points by the unrounded values.", "The absorption of a small sphere of it in water has no strong, clear peak between 0.5 and 5 eV, but rises to 99 μm² per μm³ by 5 eV. The sphere's plasmon needs ε₁ near −3.5 and a small ε₂.", "From 1.57 eV to 2.18 eV, ε₁ is negative for one polarisation and positive for another, and that is the widest of several such stretches. But to count as hyperbolic it has to be larger in size than ε₂ in both, and no such range is 0.05 eV wide. Within that stretch it comes nearest at 1.80 eV, where ε is 5.6 + 18i along a, −5.2 + 17i along b and −14 + 14i along c."]}, "run_times": {"this_property": ["r²SCAN single point with independent-particle optics (16 atoms, 240 k-points, 60-point k-mesh for the optics, 205 bands, k·p interpolation between the k-points): 59 s on 16 vCPUs (AMD EPYC)."]}}